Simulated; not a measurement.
{"formula": "Rh3PdGe2", "space_group": "Pmc2_1", "property": "orbital make-up of the electronic states", "method": {"name": "r²SCAN, with Löwdin's projections of the states", "program": "our DFT code", "known_error": "In our tests on 61 crystals, our DFT code and VASP agreed within 0.05 eV on a centre and 1 point on a share nine times in ten, but another choice of orbitals often changes a share by 10 to 60% of itself, and typically moves a centre by 0.1 eV, or by 0.3 for an early metal's d and 0.7 for a metal's p."}, "notes": ["Our DFT code projects the states on free atoms' orbitals, made orthogonal by Löwdin's method, and our own script averages over energy, so counts and shares are approximate.", "A shell's centre is the mean energy of the middle 80% of its filled states, over all its element's atoms, and its marks are the means around their 10% and 90% points. Its count includes its share of the bonds, so a formally empty shell has one too.", "Energies are from the Fermi level, and states are counted down to −12 eV, or −17 for Ge 4s and Ge 4p. A shell may have gaps between its marks, so its centre is a mean and needn't be a level. Weight in a distant band can pull a mark far out, and the centre too.", "Densities of states are of both spins, and are converged to about 5%, except beside narrow peaks and in dips. Those at the Fermi level are averaged over about 0.1 eV, so beside a steep edge they take in its tail.", "The rest of the states lies in shells that aren't named, such as most elements' outer s, or in no orbital, as between the atoms. Most metals' empty p shells aren't projected on, so their neighbours' counts and shares take in part of that weight."], "values": {"filled_shells": {"Rh 4d": {"electrons_per_atom": 8.4, "centre_eV": -2.6, "lower_mark_eV": -5.2, "upper_mark_eV": -0.7}, "Pd 4d": {"electrons_per_atom": 9.3, "centre_eV": -3.24, "lower_mark_eV": -5.3, "upper_mark_eV": -1.2}, "Ge 4s": {"electrons_per_atom": 1.3, "centre_eV": -9.71, "lower_mark_eV": -10.8, "upper_mark_eV": -4.7}, "Ge 4p": {"electrons_per_atom": 2.6, "centre_eV": -4.45, "lower_mark_eV": -6.2, "upper_mark_eV": -1.6}}, "states_at_the_fermi_level_per_eV_per_atom": 0.61, "mean_states_per_eV_per_atom_in_ranges_from_the_fermi_level": {"−1.5 to 0 eV": 1.03, "−0.3 to 0 eV": 0.75, "0 to 0.3 eV": 0.53, "0 to 1.5 eV": 0.34}, "shares_at_the_fermi_level_percent": {"Rh 4d": 71, "Ge 4p": 12, "Pd 4d": 10, "Ge 4s": 2, "the rest": 4}, "states_at_the_fermi_level_per_eV_per_atom_of_its_element": {"Rh 4d": 0.87, "Pd 4d": 0.38, "Ge 4s": 0.04, "Ge 4p": 0.22}}, "structure": {"cell": {"a": 4.025, "b": 7.504, "c": 5.645}, "sites": [["Rh", "2a", 0, 0.0519, 0], ["Rh", "2a", 0, 0.322, 0.3681], ["Rh", "2b", 0.5, 0.1807, 0.6889], ["Pd", "2b", 0.5, 0.4468, 0.0609], ["Ge", "2a", 0, 0.3514, 0.8007], ["Ge", "2b", 0.5, 0.1389, 0.2596]], "relaxed_in": "r²SCAN", "starting_structure": "a calculated one from the Alexandria database"}, "ground_state": {"method": "r²SCAN", "program": "our DFT code", "energy_above_hull_meV_per_atom": 8, "magnetic_order": "none"}, "notes_on_the_results": {"notes": ["Within 1.5 eV of the Fermi level the density of states, per eV and atom and averaged over about 0.1 eV, is highest (1.49) at −1.45 eV. Within 1.5 eV of the Fermi level it is lowest (0.22) at +0.95 eV."]}, "run_times": {"this_property": ["Our DFT code, r²SCAN single point with density of states (12 atoms, 315 k-points, 1,728-point k-mesh for the density of states): 3.1 min on 16 vCPUs (Intel Xeon)."]}}